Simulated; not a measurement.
{"formula": "Ba2AtBrF2", "space_group": "P4mm", "property": "electric field gradients and quadrupole couplings", "method": {"name": "r²SCAN+rVV10", "program": "dft", "known_error": "In our tests on 74 crystals, 83 quadrupole couplings of various elements lay typically 10% from the measured ones, and within 25% four times in five, though small ones can be far off."}, "notes": ["The gradients are for atoms at rest. Vzz is the tensor's principal value of largest size. A coupling is the size of eQVzz/h, for the isotope's tabulated quadrupole moment Q (Stone, IAEA, INDC(NDS)-0833, 2021). A site's number counts its element's sites in the structure's order.", "Spin–orbit coupling is left out, which can move the gradients at and beside At. In our tests it moved some heavy elements' by next to nothing, and Bi's in Bi₂Se₃ by over half.", "We haven't compared a gradient at At with measurement, so the known error doesn't cover it.", "The remaining notes are on the crystal's structure and ground state.", "Nearly all the compounds of At from which the hull is built are copies of like elements' compounds, so a missing competing phase is likelier than usual.", "Spin–orbit coupling, left out unless a result names it, is strong in At. In our r²SCAN tests it raised four astatides' formation energies by 0.2 eV per At atom, lowered KAtF₄'s by as much, and narrowed the astatides' gaps by up to 0.9 eV.", "The gap of a halide in r²SCAN+rVV10 is typically 25 to 35% too narrow, by our tests.", "With spin–orbit coupling a gap in r²SCAN+rVV10 is usually too narrow, so it needn't be nearer the real one than the gap without."], "structure": {"cell": {"a": 4.547, "c": 8.163}, "sites": [["Ba", "1a", 0, 0, 0], ["Ba", "1b", 0.5, 0.5, 0.3389], ["At", "1a", 0, 0, 0.5476], ["Br", "1b", 0.5, 0.5, 0.8663], ["F", "2c", 0.5, 0, 0.1777]], "relaxed_in": "r²SCAN+rVV10", "starting_structure": "a guess, made by putting other elements into another crystal's structure, with its cell estimated from like compounds, by learned potentials and a fit to DFT's volumes"}, "values": {"sites": {"Ba1": {"Vzz_1e21_V_per_m2": 5.47, "asymmetry": 0.0, "isotope": "137Ba", "quadrupole_coupling_size_MHz": 31.2, "highest_NQR_line_MHz": 15.6}, "Ba2": {"Vzz_1e21_V_per_m2": 6.9, "asymmetry": 0.0, "isotope": "137Ba", "quadrupole_coupling_size_MHz": 39.4, "highest_NQR_line_MHz": 19.7}, "At": {"Vzz_1e21_V_per_m2": 5.46, "asymmetry": 0.0}, "Br": {"Vzz_1e21_V_per_m2": -4.7, "asymmetry": 0.0, "Vzz_axis": "along c", "isotope": "79Br", "quadrupole_coupling_size_MHz": 35.1, "highest_NQR_line_MHz": 17.6}, "F": {"Vzz_1e21_V_per_m2": 0.73, "asymmetry": 0.49}}}, "ground_state": {"method": "r²SCAN+rVV10", "program": "dft", "energy_above_hull_meV_per_atom": 14, "magnetic_order": "none"}, "notes_on_the_results": {"notes": ["By Löwdin's projections, Br's p orbital along the axis of Vzz holds 1.85 electrons, and the two across it 1.80 each on average. These counts move charge from anions to cations, so they compare only between sites with like neighbours, and to about 0.03 electron. In our tests an imbalance of under 0.2 electron followed the gradient poorly."]}, "run_times": {"this_property": ["r²SCAN+rVV10 single point with electric field gradients (6 atoms, 216 k-points): 36 s on 4 vCPUs (Intel Xeon).", "r²SCAN+rVV10 single point (6 atoms, 216 k-points): 17 s on 4 vCPUs (Intel Xeon).", "Together these used 3.5 vCPU-minutes."]}}